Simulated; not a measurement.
{"formula": "ZrFe2", "space_group": "Fd-3m", "property": "the elastic constants, and the bulk, shear and Young's moduli", "method": {"name": "small strains, starting from the crystal as relaxed in vdW-DF3-opt2", "program": "VASP 6.6.1", "run_in": "vdW-DF3-opt2", "as_run": ["VASP strained the relaxed crystal, in vdW-DF3-opt2."], "in_general": "The cell is strained slightly along each independent direction, its atoms are relaxed, and the elastic constants are read from the stresses, in the ground state's own method and magnetic order. The moduli are Hill's means for a dense polycrystal at 0 K. They say how a perfect crystal gives at first, and nothing of when it yields or breaks. Our DFT code, VASP or ABINIT gives the forces and stresses, and our own scripts fit the constants to them. Outside our DFT code they also relax the atoms, and they correct VASP's stress for its cutoff."}, "notes": ["VASP strained the relaxed crystal, in vdW-DF3-opt2."], "values": {"bulk_modulus_in_GPa": 166, "shear_modulus_in_GPa": 68, "Young's_modulus_in_GPa": 180}, "structure": {"origin_choice": 2, "cell": {"a": 6.964}, "sites": [["Zr", "8a", 0.125, 0.125, 0.125], ["Fe", "16d", 0.5, 0.5, 0.5]], "relaxed_in": "vdW-DF3-opt2", "starting_structure": "a measured one from the Crystallography Open Database"}, "notes_on_the_results": {"notes": ["Elastic constants in GPa (atoms relaxed under strains of about 2%): C₁₁ = 236, C₁₂ = 131, C₄₄ = 81.1.", "A polycrystal, by Hill's mean: bulk modulus 166 GPa, shear modulus 68.1 GPa, Young's modulus 180 GPa, Poisson's ratio 0.32."]}, "run_times": {"this_calculation": ["The learned potential PET-OMat, finite-difference Hessian to precondition DFT's relaxation, 3 runs (6 atoms): 1 to 12 s each on 4 vCPUs (Intel Xeon), summing to 24 s.", "VASP, vdW-DF3-opt2 relaxation in a fixed cell for the elastic constants, 3 runs (6 atoms, 14×14×14 k-mesh, spin-polarised): from 4.1 min (1 step) to 30 min (3 steps) on 16 vCPUs, summing to 57 min.", "Together these used 15 vCPU-hours."]}}